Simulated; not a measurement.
{"formula": "LiAcAsH", "space_group": "P4/nmm", "property": "effective masses", "method": {"name": "r²SCAN without spin–orbit coupling or phonons, as the bare bands' conductivity masses, averaged over each edge's carriers at 300 K", "program": "The DFT code and BoltzTraP2 26.3.1", "known_error": "In our tests against HSE06 with spin–orbit coupling, r²SCAN's mean masses were 8% off for the electrons of 12 semiconductors and 13% off for the holes of nine, which were mostly too light."}, "notes": ["A carrier's mass is the harmonic mean over directions.", "The distance to the next band is the least at one k-point, among the states within 0.1 eV of the edge.", "Spin–orbit coupling on its heavy atoms can change the masses markedly."], "structure": {"origin_choice": 2, "cell": {"a": 4.25, "c": 8.583}, "sites": [["Li", "2a", 0.75, 0.25, 0], ["Ac", "2c", 0.25, 0.25, 0.3295], ["As", "2c", 0.25, 0.25, 0.8144], ["H", "2b", 0.75, 0.25, 0.5]], "relaxed_in": "r²SCAN", "starting_structure": "a calculated one from the Alexandria database"}, "values": {"electron_mass_mₑ": 0.35, "electron_masses_by_direction_mₑ": {"in the ab plane": 0.23, "along c": 12}, "electron_density_of_states_mass_mₑ": 0.65, "effective_density_of_conduction_states_at_300_K_per_cm3": 1.3e+19, "conduction_bottom_at": "Γ", "distance_to_the_next_conduction_band_eV": 1.19, "hole_mass_mₑ": 0.51, "hole_masses_by_direction_mₑ": {"in the ab plane": 1.6, "along c": 0.21}, "hole_density_of_states_mass_mₑ": 0.84, "effective_density_of_valence_states_at_300_K_per_cm3": 1.9e+19, "valence_top_at": "Z", "distance_to_the_next_valence_band_eV": 0.2}, "ground_state": {"method": "r²SCAN", "program": "dft", "energy_above_hull_meV_per_atom": 0, "magnetic_order": "none"}, "notes_on_the_results": {"notes": ["The remaining notes are on the crystal's structure and ground state.", "At its size, the gap in r²SCAN is typically 20 to 40% too narrow, by our tests, and can be under half the real one."]}, "run_times": {"this_property": ["r²SCAN single point with band energies, 2 runs (8 atoms, 150 k-points): 10 s (bands at 50 k-points) and 19 s (bands at 150 k-points) on 4 vCPUs (Intel Xeon).", "r²SCAN single point with band energies, 4 runs (8 atoms, 150 k-points): from 7 s (bands at 246 k-points) to 9 s (bands at 320 k-points) on 16 vCPUs (AMD EPYC), summing to 32 s.", "BoltzTraP2, band interpolation and Boltzmann transport (8 atoms, 5 bands, 605 irreducible k-points): 23 s on 4 vCPUs (AMD EPYC).", "Together these used 12 vCPU-minutes."]}}